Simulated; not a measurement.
{"material": "amorphous Ta₄₅Si₄₁Mg₁₄ oxynitride with 33% N", "family": "silicate, aluminate and oxynitride glasses", "design": {"Al": 0, "Mg": 14, "Sr": 0, "La": 0, "Y": 0, "Sc": 0, "Ta": 45, "Ti": 0, "nitrogen": 33}, "nominal_atomic_percent": {"Ta": 16.13, "Si": 14.7, "Mg": 5.02, "O": 42.98, "N": 21.17}, "method": "A learned potential (a NEP fitted to r²SCAN) cooled 16 melts of about 399 atoms from 3720 K at 7 K/ps in LAMMPS. Anions were kept from pairing in the melts, and any percentage of N in the name is of the anions. The densities and neighbours are the potential's, at 300 K, over the 16 that stayed amorphous. The mean coordination counts the anions around a cation, which lie within 2.7 Å of Mg, 2.1 Å of Si and 2.6 Å of Ta, or 0.1 Å more for nitrogen. The neighbours are counted in the same way. The rest are means over small cells, which the potential quenched faster. r²SCAN in the DFT code relaxed the atoms without spin, in a cell whose volume the potential had set, and HSE06 was run on the result. A gap lies between a cell's highest filled and lowest empty levels at Γ, so tail and defect states count. The formation energy is from the elements' crystals and O₂ and N₂ molecules, with no correction. The quench is many orders of magnitude faster than any real melt's, and the glass has no hydrogen or pores, so a deposited film may be denser or lighter. This composition may crystallise, unmix or lose nitrogen when it is really melted.", "check_against_measurements": {"summary": "This method's density was compared with 56 measurements on bulk silicate, aluminate and oxynitride glasses, of which 23 were new after the potential's last refit. It was 4% low on average and 11% low at worst, in the only glass with Ta, and a change between two glasses was off by 3.7% (root mean square). Only one glass had Ti, and every one with nitrogen also had Mg, Sr, Sc, Y or La. The number density is the same quantity over the known mean mass, so it has the same errors. No deposited film was compared, and nor was any gap, formation energy or coordination number.", "properties": {"density": {"bar": "met", "least_change_taken_as_resolved": "8%"}, "number density": {"bar": "met", "least_change_taken_as_resolved": "8%"}}}, "density_g_per_cm3": {"mean": 5.372, "standard_error": 0.022}, "atoms_per_nm3": {"mean": 72.894, "standard_error": 0.299}, "mean_coordination": {"mean": 4.697, "standard_error": 0.009}, "formation_energy_ev_per_atom": {"mean": -2.235, "standard_error": 0.004}, "r2scan_gap_ev": {"mean": 2.49, "standard_error": 0.07}, "hse06_gap_ev": {"mean": 3.338, "standard_error": 0.082}, "each_glass_density_g_per_cm3": [5.444, 5.337, 5.393, 5.416, 5.218, 5.263, 5.397, 5.219, 5.327, 5.496, 5.412, 5.413, 5.466, 5.473, 5.316, 5.358], "neighbours": {"Mg": {"O": {"number": 3.667, "distance_angstrom": 2.103}, "N": {"number": 1.165, "distance_angstrom": 2.217}}, "Si": {"O": {"number": 2.531, "distance_angstrom": 1.642}, "N": {"number": 1.473, "distance_angstrom": 1.721}}, "Ta": {"O": {"number": 3.037, "distance_angstrom": 2.013}, "N": {"number": 2.249, "distance_angstrom": 2.027}}}, "small_cells": {"asked": 6, "relaxed": 6, "with_hse06": 6, "whose_relaxation_ended_early": 0, "with_crystalline_order": 0}, "run_times": ["a learned potential's quench at 7 K/ps in LAMMPS, 4 melts to a run, 4 runs (402 atoms): 2,648 to 3,746 s each on 4 vCPUs (AMD EPYC, Intel Xeon).", "a learned potential's quench of 6 small cells in LAMMPS (81 atoms): 254 s on 4 vCPUs (AMD EPYC).", "r²SCAN relaxation, 6 runs (78 to 81 atoms): 44 to 176 s each on 16 vCPUs (AMD EPYC, Intel Xeon).", "r²SCAN single point, 6 runs (78 to 81 atoms): 6 to 12 s each on 16 vCPUs (AMD EPYC, Intel Xeon).", "HSE06 single point, 6 runs (78 to 81 atoms): 12 to 34 s each on 16 vCPUs (AMD EPYC, Intel Xeon)."]}